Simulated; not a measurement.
{"formula": "Ti3PdZn2", "space_group": "P4mm", "property": "magnetic ground state among collinear orders", "method": {"name": "r²SCAN", "program": "dft", "known_error": "On metals with no moment on V to Ni or in an f shell in our tests, it told rightly whether a magnet has a net moment or is an antiferromagnet in 4 of 7, gave moments to 7 of 18 that have no magnetic order, and made weak magnets' moments several times too large. Its competing phases and elements may have used any of our builds. Put on one zero, their energies agreed within 0.13 meV per atom in nine of ten, but about one magnetic run in fifty ended in another state."}, "notes": ["The moments are spins alone, and a site's is that within a sphere whose radius is about 0.4 of its atom's shortest bond.", "A label such as Ti1 counts that element's sites, in the structure's order."], "caution": "Some of these results are doubtful; see the notes after them.", "values": {"magnetic_order": "ferromagnetic", "kind_of_order_is_decided_in_this_method": false, "net_moment_μB_per_formula_unit": 0.23, "magnetisation_T": 0.028, "site_moments_μB": {"Ti1": 0.17, "Ti2": -0.03}, "spin_polarisation_at_fermi_level_percent": -4, "list_of_orders": [{"order": "spins opposed in all of the Ti1–Ti1 pairs at 9.08 Å", "energy_meV_per_magnetic_atom": 0.0}, {"order": "parallel spins", "energy_meV_per_magnetic_atom": 0}, {"order": "no moments", "energy_meV_per_magnetic_atom": 4.6}]}, "structure": {"cell": {"a": 3.194, "c": 9.078}, "sites": [["Ti", "1a", 0, 0, 0], ["Ti", "1a", 0, 0, 0.339], ["Ti", "1b", 0.5, 0.5, 0.522], ["Pd", "1b", 0.5, 0.5, 0.8437], ["Zn", "1a", 0, 0, 0.6875], ["Zn", "1b", 0.5, 0.5, 0.1697]], "relaxed_in": "r²SCAN", "starting_structure": "a calculated one from the Open Quantum Materials Database"}, "ground_state": {"method": "r²SCAN", "program": "dft", "energy_above_hull_meV_per_atom": 24}, "notes_on_the_results": {"notes": ["By their coarse meshes of k-points, the list's energies can be several meV off.", "The polarisation is averaged over about 0.1 eV, and is negative since it favours the minority spin.", "The magnetic order is undecided, since the lowest states are too close to rank with confidence. The values are for one of them. DFT often gives a metal weak moments that the real one lacks, so this one's may not be real.", "This is the lowest state found from seven collinear starts. The list's distances and energies, per magnetic atom, are from rougher runs with fewer k-points, on the structure relaxed from parallel spins. With the full k-points, and relaxed only where that promised a gain, the best other state lies 0.2 meV per magnetic atom higher. The atoms that count as magnetic here are 1/3 of the Ti."]}}